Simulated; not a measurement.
{"formula": "SbO(PO4)", "space_group": "Fddd", "property": "electric field gradients and quadrupole couplings", "method": {"name": "r²SCAN", "program": "dft", "known_error": "In our tests on 74 crystals, 83 quadrupole couplings of various elements lay typically 10% from the measured ones, and within 25% four times in five, though small ones can be far off."}, "notes": ["The gradients are for atoms at rest. Vzz is the tensor's principal value of largest size. A coupling is the size of eQVzz/h, for the isotope's tabulated quadrupole moment Q (Stone, IAEA, INDC(NDS)-0833, 2021). A site's number counts its element's sites in the structure's order.", "Spin–orbit coupling is left out, which can move the gradients at and beside Sb. In our tests it moved some heavy elements' by next to nothing, and Bi's in Bi₂Se₃ by over half.", "The remaining notes are on the crystal's structure and ground state.", "The gap in r²SCAN is typically 20 to 30% too narrow, by our tests."], "caution": "The crystal's structure or ground state is in some doubt; see the notes after the results.", "values": {"sites": {"Sb": {"Vzz_1e21_V_per_m2": -23.3, "asymmetry": 0.47, "Vzz_axis": "towards a neighbouring O", "isotope": "121Sb", "quadrupole_coupling_size_MHz": 306, "highest_NQR_line_MHz": 88.4}, "P": {"Vzz_1e21_V_per_m2": 2.45, "asymmetry": 0.26}, "O1": {"Vzz_1e21_V_per_m2": 14.3, "asymmetry": 0.57, "isotope": "17O", "quadrupole_coupling_size_MHz": 8.87, "highest_NQR_line_MHz": 2.52}, "O2": {"Vzz_1e21_V_per_m2": 12.9, "asymmetry": 0.22, "isotope": "17O", "quadrupole_coupling_size_MHz": 8.0, "highest_NQR_line_MHz": 2.38}, "O3": {"Vzz_1e21_V_per_m2": 12.1, "asymmetry": 0.61, "isotope": "17O", "quadrupole_coupling_size_MHz": 7.51, "highest_NQR_line_MHz": 2.12}}}, "structure": {"origin_choice": 2, "cell": {"a": 7.109, "b": 11.752, "c": 16.496}, "sites": [["Sb", "16c", 0, 0, 0], ["P", "16g", 0.125, 0.125, 0.4109], ["O", "16g", 0.125, 0.125, 0.0479], ["O", "32h", 0.0493, 0.3635, 0.0349], ["O", "32h", 0.1111, 0.0188, 0.3556]], "relaxed_in": "r²SCAN", "starting_structure": "a calculated one from the Materials Project"}, "ground_state": {"method": "r²SCAN", "program": "dft", "energy_above_hull_meV_per_atom": 45, "magnetic_order": "none"}, "notes_on_the_results": {"notes": ["By Löwdin's projections, Sb's p orbital along the axis of Vzz holds 0.57 electrons, and the two across it 0.56 each on average. These counts move charge from anions to cations, so they compare only between sites with like neighbours, and to about 0.03 electron. In our tests an imbalance of under 0.2 electron followed the gradient poorly.", "The remaining notes are on the crystal's structure and ground state.", "The crystal's relaxation began in space group Fdd2 with 28 atoms in the primitive cell, and ended within 0.03 Å of the higher symmetry of space group Fddd.", "The crystal lies 45 meV per atom above another structure of this formula, a measured one (COD 1530584) in space group C2/c."]}, "run_times": {"this_property": ["r²SCAN single point with electric field gradients (28 atoms, 135 k-points): 6 s on 16 vCPUs (AMD EPYC).", "r²SCAN single point (28 atoms, 135 k-points): 24 s on 16 vCPUs (Intel Xeon).", "Together these used 8.0 vCPU-minutes."]}}